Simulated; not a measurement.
{"formula": "YF3", "space_group": "P-3c1", "property": "point defect", "of": {"defect": "interstitial Y"}, "method": {"name": "r²SCAN supercell at one k-point, searched from several starting structures in PBEsol, relaxed in VASP, given its energies by single points in our DFT code, corrected for its size, and set against HSE06's band edges", "program": "VASP 6.6.1 for the supercells' structures, with our DFT code for their energies, our DFT code for the band edges and the permittivity, and pydefect 0.10.1 for the correction", "known_error": "This sort of defect wasn't checked systematically, but donors' levels deeper than 0.1 eV were 0.4 eV from measured ones on average, and anion vacancies' 0.6 eV; formation energies were 0.5 eV off for Schottky and Frenkel pairs, nearly all in halides, and a like calculation of neutral oxygen vacancies was 0.8 eV off. All those tests but the oxygen vacancies' had VASP's energies for the supercells, and not our DFT code's. The cells weren't relaxed again in our DFT code, which would usually change the energies only slightly. A capture's relaxation and emission peak are more sensitive to that."}, "notes": ["Charges from +3 to −1 were calculated, in a supercell of 72 atoms whose images lie 9.7 Å apart. There, at one mean-value k-point, away from Γ, VASP relaxed 17 defect structures with PBEsol, and then, with r²SCAN, the best at each charge that the defect held. A relaxation stops, often at its first step in the second functional, once it is predicted to gain under 4 meV more in the first or 8 meV in the second, and that gain is counted. One that runs out of steps may have up to 50 meV left. The size correction (after Kumagai and Oba) uses a static permittivity of 12.5 to 14.4 by axis.", "The remaining notes are on the crystal's structure and ground state.", "A real form can lie above another if it is made at high pressure or temperature. DFT can also misrank two forms, as r²SCAN puts rutile above anatase, and hcp Co above bcc.", "The gap of a halide in r²SCAN is typically 25 to 35% too narrow, by our tests."], "caution": "Some of these results are doubtful; see the notes after them.", "values": {"host_band_gap_eV": 10.02, "stable_charges": [3, 2, 1, 0, -1], "transition_levels": [{"charges": "+3/+2", "above_valence_band_eV": 6.97, "below_conduction_band_eV": 3.04}, {"charges": "+2/+1", "above_valence_band_eV": 7.31, "below_conduction_band_eV": 2.71}, {"charges": "+1/0", "above_valence_band_eV": 8.27, "below_conduction_band_eV": 1.75}, {"charges": "0/-1", "above_valence_band_eV": 8.47, "below_conduction_band_eV": 1.55}], "formation_energy_with_fermi_level_at_valence_band_top_eV": {"+3": -16.66, "+2": -9.69, "+1": -2.38, "0": 5.89, "-1": 14.36}, "formation_energy_with_fermi_level_in_mid_gap_eV": -1.63, "growth_for_these_energies": {"favours_the_defect": "most", "chemical_potentials_from_elements_at_0_K_eV": {"Y": 0.0}, "in_equilibrium_with": ["elemental Y"]}, "opposite_growth": {"chemical_potentials_from_elements_at_0_K_eV": {"Y": -14.57}, "in_equilibrium_with": ["F₂ gas at 1000 K and 1 bar"], "adds_to_formation_energy_eV": 14.57}, "unpaired_electrons": {"+3": 0, "+2": 1, "+1": 2, "0": 1, "-1": 0}, "capture_of_a_carrier": {"charge_before": 2, "captures": "hole", "zero_phonon_line_eV": 6.97, "relaxation_energy_eV": 1.37, "mean_phonon_energy_meV": 50, "huang_rhys_factor": null, "classical_barrier_to_nonradiative_capture_eV": null, "emission_peak_if_radiative_eV": 5.6, "emission_width_at_300_K_eV": 0.71}}, "structure": {"cell": {"a": 6.765, "c": 6.95}, "sites": [["Y", "6f", 0.3458, 0, 0.25], ["F", "2a", 0, 0, 0.25], ["F", "4d", "1/3", "2/3", 0.1822], ["F", "12g", 0.0675, 0.3742, 0.9211]], "relaxed_in": "r²SCAN", "starting_structure": "a calculated one from the Materials Project"}, "ground_state": {"method": "r²SCAN", "program": "our DFT code", "energy_above_hull_meV_per_atom": 27, "magnetic_order": "none"}, "notes_on_the_results": {"notes": ["Aligned by the mean electrostatic potential, HSE06's valence-band top lies 1.08 eV below r²SCAN's, and its conduction-band bottom 0.48 eV above r²SCAN's, whose gap is 8.46 eV with the supercell's settings. Unless it is said below, a deep level stays put while those edges move, so its depth changes by that edge's shift.", "The formation energies and levels are from single points in our DFT code with r²SCAN, at the same k-point, on the structures that VASP relaxed: the perfect cell's and the defect's at charges of +3, +2, +1, 0 and −1. The elements' energies are our DFT code's too, as the chemical potentials are. The structures, the spins, the orbitals that decide which states count and the relaxation that follows a capture are VASP's. So are r²SCAN's own gap and band edges above, and the energy by which the perfect crystal traps a carrier, which therefore compares only roughly with the energies here.", "At a charge of +3, it has 8 F at 2.13 to 2.23 Å. At a charge of +2, with one unpaired electron and 56% of the atoms' spin on one Y, it has 8 F at 2.19 to 2.31 Å. At a charge of +1, with two unpaired electrons and 53% of the atoms' spin on one Y, it has 8 F at 2.26 to 2.35 Å. At a charge of 0, with one unpaired electron and 36% of the atoms' spin on one Y, it has 8 F at 2.30 to 2.39 Å. At a charge of −1, it has 8 F at 2.34 to 2.42 Å.", "At a charge of +2 the defect can capture a hole from the valence-band top, which frees 6.97 eV. The atoms then move, by 2.5 amu^½ Å in mass-weighted distance, and give 1.37 eV to phonons, so the emission peaks at 5.60 eV. Of that relaxation, 0.63 eV is the correction for the cell's size, mostly for the ions' polarisation beyond it. The motion and its forces are only those within the cell. By the forces that set off that motion, the phonons' mean energy is 50 meV. That makes the band 0.61 eV wide at half its height in the cold, and 0.71 eV at 300 K. The classical barrier to capture and the Huang–Rhys factor are too sensitive to the small forces that were left on the initial structure to be given. Any error in HSE06's gap passes into these energies. Stiff modes rule the phonons' mean energy, so a Huang–Rhys factor made from it would be a lower bound. The hole is taken from its band's edge, though by this method it first traps itself in this crystal, by 1.73 eV, which would lower the zero-phonon line by as much. In our tests in GaN, this method's emission peaks were 0.15 to 0.9 eV too low.", "At a charge of +3, +1 and −1 at least one starting structure didn't settle, or rearranged the whole cell, and is left out.", "F₂ is taken as no richer than at 1000 K and 1 bar, and all else is at 0 K. With the Fermi level less than 5.55 eV above the valence-band top its energy is below zero, so it would form until it had pushed the Fermi level back.", "The size correction reaches 1.6 eV, so the energy at a charge of +3 is less sure. The charge 0 is stable by only 0.10 eV, which is within this method's error, so it may not be stable at all. Each charge's spin was chosen at a k-point that splits degenerate levels, and in PBEsol unless another came close there, so a higher one may be the true one. Only its likeliest places were calculated, so a lower one may have been missed. Only the nearest neighbours are listed, so longer bonds may be left out. Where Y has a partly filled d shell, its levels are less sure, since r²SCAN misplaces such a shell. HSE06 often makes so wide a gap too narrow, by a few tenths of an eV or, in the widest, by over 2 eV, so levels may lie further from one edge or both than is given, and one just inside the true gap may be missed. The edges' error also passes into the formation energies of charged states, and of those with a shallow or localised carrier.", "The remaining notes are on the crystal's structure and ground state.", "The crystal lies 27 meV per atom above another structure of this formula, a measured one (COD 4124705) in space group Pnma."]}, "run_times": {"this_property": ["Our DFT code, r²SCAN single point, 7 runs: from 8 s (24 atoms, 48 k-points) to 46 s (73 atoms, 1 k-point, spin-polarised) on 4 vCPUs (Intel Xeon), summing to 3.0 min.", "Our DFT code, HSE06 single point (24 atoms, 18 k-points): 24 s on 16 vCPUs (AMD EPYC).", "Our DFT code, r²SCAN single point with band energies (24 atoms, 5×5×5 k-mesh, bands at 4 k-points): 8 s on 4 vCPUs (AMD EPYC 9R45).", "Our DFT code, r²SCAN DFPT Γ-point phonons, permittivity and Born charges with their ground state (24 atoms, 48 k-points, further k-points of its own for the field's response): 49 s on 16 vCPUs (AMD EPYC).", "pydefect, finite-size charge corrections, 22 runs: 2 to 3 s each on 4 vCPUs (AMD EPYC), summing to 57 s.", "Its runs, timed or not, include those on the perfect crystal, and any on an element, but not those behind its hull of competing phases."]}}